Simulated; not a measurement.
{"formula": "La5Pt2In4", "space_group": "Pbam", "property": "relaxed structure and formation energy", "method": {"name": "r²SCAN", "program": "dft", "known_error": "On alloys and other crystals with few anions or none in our tests, it missed measured formation enthalpies by 0.05 eV per atom and volumes by 1.5% on average. Its competing phases and elements may have used any of our builds. Put on one zero, their energies agreed within 0.13 meV per atom in nine of ten, but about one magnetic run in fifty ended in another state."}, "notes": ["A learned potential took the relaxation's first steps, and DFT finished it. No distortion of lower symmetry was looked for, except any that an order of spins or orbitals brings, so the crystal may be unstable against one.", "The values with spin–orbit coupling rest on a further run, with no atom moved and the spins started along c. All the others leave it out.", "The hull is built from a list of measured and predicted phases of these elements, in the same method. Most of those were relaxed by a learned potential and then loosely by DFT, which in a few left the potential's cell as it was.", "In our tests the cohesive energies of 22 transition metals missed by 0.4 eV per atom on average, and a compound carries its elements' errors in proportion.", "The states at the Fermi level are averaged over about 0.1 eV.", "A label such as La1 counts that element's sites, in the structure's order.", "The formation energy is relative to double hcp La, fcc Pt and tetragonal In.", "Our list of phases has no other structure of this formula, so none was compared."], "caution": "Some of these results are doubtful; see the notes after them.", "structure": {"cell": {"a": 8.397, "b": 18.866, "c": 3.881}, "sites": [["La", "2a", 0, 0, 0], ["La", "4g", 0.1193, 0.4155, 0], ["La", "4g", 0.2443, 0.2245, 0], ["Pt", "4h", 0.013, 0.3042, 0.5], ["In", "4h", 0.0603, 0.8512, 0.5], ["In", "4h", 0.2117, 0.572, 0.5]], "relaxed_in": "r²SCAN", "before_relaxation": {"source": "a guess, made by putting other elements into another crystal's structure, and relaxing or resizing it with learned potentials", "space_group": "Pbam", "cell": {"a": 8.364, "b": 18.769, "c": 3.855}, "sites": [["La", "2a", 0, 0, 0], ["La", "4g", 0.1187, 0.4164, 0], ["La", "4g", 0.2418, 0.2241, 0], ["Pt", "4h", 0.0089, 0.3029, 0.5], ["In", "4h", 0.0603, 0.8518, 0.5], ["In", "4h", 0.2125, 0.5724, 0.5]]}}, "values": {"formation_energy_eV_per_atom": -0.921, "energy_above_hull_meV_per_atom": 0, "cohesive_energy_eV_per_atom": 4.61, "band_gap_eV": 0.0, "states_at_fermi_level_per_eV_per_atom": 0.64, "unenhanced_sommerfeld_coefficient_mJ_per_K2_per_mol_of_atoms": 1.5, "density_g_per_cm3": 8.34, "volume_Å3_per_atom": 27.95, "magnetic_order": "ferromagnetic", "kind_of_order_is_decided_in_this_method": false, "net_moment_μB_per_formula_unit": 0.36, "formation_energy_with_spin_orbit_eV_per_atom": -0.912, "band_gap_with_spin_orbit_eV": 0.0, "states_at_fermi_level_with_spin_orbit_per_eV_per_atom": 0.63, "dimensions_of_bonding": 3, "is_polar": false, "nearest_neighbours_Å": {"La–Pt": 2.99, "Pt–In": 3.0, "La–In": 3.39}, "neighbours": {"La1": "8 In (4 at 3.39 and 4 at 3.45 Å) and 4 La (2 at 3.57 and 2 at 3.88 Å) [cuboctahedron]", "La2": "2 Pt at 2.99 Å (81° apart), 6 In (2 at 3.40, 2 at 3.53 and 2 at 3.62 Å) and 5 La at 3.57 to 3.88 Å", "La3": "4 Pt (2 at 3.03 and 2 at 3.13 Å), 6 In (4 at 3.49 and 2 at 3.51 Å) and 3 La (1 at 3.75 and 2 at 3.88 Å)", "Pt": "6 La (2 at 2.99, 2 at 3.03 and 2 at 3.13 Å) and 2 In at 3.00 Å", "In1": "1 Pt at 3.00 Å, 1 In at 3.27 Å and 8 La at 3.45 to 3.53 Å", "In2": "1 Pt at 3.00 Å, 1 In at 3.27 Å and 8 La at 3.39 to 3.62 Å"}, "shortest_distances_of_other_pairs_Å": {"Pt–Pt": 3.88}, "lowest_mixture_of_other_formulas": [{"formula": "La11Pt4In9", "space_group": "Cmmm", "share_of_atoms": 0.935, "formation_energy_eV_per_atom": -0.903, "structure_is_by_analogy": true}, {"formula": "LaPtIn", "space_group": "P-62m", "share_of_atoms": 0.039, "formation_energy_eV_per_atom": -1.104, "structure_is_from": "the Materials Project"}, {"formula": "LaPt", "space_group": "Cmcm", "share_of_atoms": 0.026, "formation_energy_eV_per_atom": -1.273, "structure_is_from": "the Materials Project"}], "energy_above_that_mixture_meV_per_atom": -1}, "notes_on_the_results": {"notes": ["The relaxed crystal is itself among the listed phases, one built by analogy with a form of Pr₅Pt₂In₄.", "The magnetic order is undecided, since a rougher run with opposed spins, which are slight within the atomic spheres, ended near or below parallel spins and wasn't followed up. DFT often gives a metal weak moments that the real one lacks, so this one's may not be real."]}, "run_times": {"relaxation_and_ground_state": ["The learned potential PET-MAD, first guess at the structure, which DFT may not use (22 atoms): 12 s on 4 vCPUs (AMD EPYC).", "r²SCAN single point (22 atoms, 16 k-points, spin-polarised): 73 s on 4 vCPUs (Intel Xeon).", "r²SCAN single point, 11 runs: from 9 s (22 atoms, 80 k-points, light settings) to 3.5 min (44 atoms, 48 k-points, spin-polarised, light settings) on 16 vCPUs (AMD EPYC), summing to 10 min.", "r²SCAN relaxation (22 atoms, 64 k-points, spin-polarised, 5 steps): 41 s on 16 vCPUs (AMD EPYC).", "r²SCAN single point with band energies (22 atoms, 144 k-points, bands at 110 k-points, spin-polarised): 2.2 min on 16 vCPUs (AMD EPYC).", "r²SCAN single point with density of states (22 atoms, 32 k-points, 256-point k-mesh for the density of states, spin-polarised): 50 s on 16 vCPUs (AMD EPYC).", "r²SCAN+SOC single point with density of states (22 atoms, 32 k-points, 256-point k-mesh for the density of states): 11 min on 16 vCPUs (Intel Xeon).", "Together these used 6.8 vCPU-hours."]}}